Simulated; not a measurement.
{"formula": "Sr2MnAs2", "space_group": "Ibam", "property": "relaxed structure and formation energy", "method": {"name": "r²SCAN+rVV10", "program": "dft", "known_error": "On compounds with a large volume per atom in our tests, it missed measured formation enthalpies by 0.06 eV per atom and volumes by 1.7% on average. Its competing phases and elements may have used any of our builds. Put on one zero, their energies agreed within 0.13 meV per atom in nine of ten, but about one magnetic run in fifty ended in another state."}, "notes": ["A learned potential took the relaxation's first steps, and DFT finished it. No distortion of lower symmetry was looked for, except any that an order of spins or orbitals brings, so the crystal may be unstable against one.", "The hull is built from a list of measured and predicted phases of these elements, in the same method. Most of those were relaxed by a learned potential and then loosely by DFT, which in a few left the potential's cell as it was.", "In our tests the cohesive energies of 22 transition metals missed by 0.4 eV per atom on average, and a compound carries its elements' errors in proportion.", "Our list of phases has no other structure of this formula, so none was compared.", "Its gap is called direct or indirect in the zone of the magnetic cell, which is twice as large as the crystal's primitive cell and folds its bands.", "Without a U, the gap in r²SCAN+rVV10 of a compound with moments on an open d shell can be several times too narrow.", "r²SCAN+rVV10 can choose the wrong magnetic order, or give one to a crystal that really has none."], "structure": {"cell": {"a": 6.72, "b": 12.798, "c": 6.26}, "sites": [["Sr", "8j", 0.1847, 0.3575, 0], ["Mn", "4a", 0, 0, 0.25], ["As", "8j", 0.2134, 0.1117, 0]], "relaxed_in": "r²SCAN+rVV10", "before_relaxation": {"source": "a calculated one, made by putting other elements into a structure from the Materials Project or the Crystallography Open Database and relaxing it with the learned potential PET-OMat", "space_group": "Ibam", "cell": {"a": 6.677, "b": 13.022, "c": 6.355}, "sites": [["Sr", "8j", 0.1902, 0.3564, 0], ["Mn", "4a", 0, 0, 0.25], ["As", "8j", 0.2117, 0.1114, 0]]}}, "values": {"formation_energy_eV_per_atom": -1.188, "energy_above_hull_meV_per_atom": 0, "cohesive_energy_eV_per_atom": 3.88, "band_gap_eV": 1.33, "gap_is_direct": false, "least_direct_gap_eV": 1.48, "density_g_per_cm3": 4.69, "volume_Å3_per_atom": 26.92, "magnetic_order": "antiferromagnetic", "kind_of_order_is_decided_in_this_method": true, "net_moment_μB_per_formula_unit": 0.0, "dimensions_of_bonding": 3, "is_polar": false, "nearest_neighbours_Å": {"Mn–As": 2.56, "Sr–As": 3.15}, "neighbours": {"Sr": "6 As at 3.15 to 3.57 Å and 2 Mn at 3.20 Å [SrAs₆ octahedron, uneven bonds, angles 72 to 101°]", "Mn": "4 As at 2.56 Å, 2 Mn at 3.13 Å and 4 Sr at 3.20 Å [MnAs₄ tetrahedron, angles 105 to 112°]", "As": "2 Mn at 2.56 Å (75° apart) and 6 Sr at 3.15 to 3.57 Å"}, "shortest_distances_of_other_pairs_Å": {"Sr–Sr": 3.99}, "lowest_mixture_of_other_formulas": [{"formula": "Sr14MnAs11", "space_group": "Iba2", "share_of_atoms": 0.612, "formation_energy_eV_per_atom": -1.337, "structure_is_from": "the Materials Project"}, {"formula": "SrMn2As2", "space_group": "I4/mmm", "share_of_atoms": 0.353, "formation_energy_eV_per_atom": -0.928, "structure_is_by_analogy": true}, {"formula": "Mn", "share_of_atoms": 0.035}], "energy_above_that_mixture_meV_per_atom": -42}, "notes_on_the_results": {"notes": ["Through its 6 As, Sr shares faces with 2 Mn, edges with 12 Sr, and corners with 6 Sr (Sr–As–Sr 152 to 172°) and 6 Mn. Through its 4 As, Mn shares faces with 4 Sr, edges with 2 Mn, and corners with 12 Sr.", "The formation energy is relative to fcc Sr (ferromagnetic in r²SCAN+rVV10, unlike the real metal; the moments lower that metal by about 8 meV per Sr atom), antiferromagnetic δ-Mn (lower in r²SCAN+rVV10 than its usual form) and grey As.", "The relaxed crystal is itself among the listed phases, one from Alexandria."]}, "run_times": {"relaxation_and_ground_state": ["r²SCAN+rVV10 single point, 4 runs (10 atoms, spin-polarised): from 12 s (32 k-points) to 19 s (75 k-points, light settings) on 4 vCPUs (AMD EPYC), summing to 57 s.", "r²SCAN+rVV10 single point, 9 runs (spin-polarised): from 6 s (10 atoms, 128 k-points, light settings) to 25 s (20 atoms, 64 k-points, light settings) on 16 vCPUs, summing to 2.1 min.", "r²SCAN+rVV10 relaxation, 2 runs (spin-polarised): 13 s (10 atoms, 75 k-points, 5 steps) and 14 s (20 atoms, 25 k-points, 4 steps) on 16 vCPUs (AMD EPYC).", "r²SCAN+rVV10 single point with band energies, 3 runs (20 atoms, 100 k-points, spin-polarised): from 24 s (bands at 10 k-points) to 50 s (bands at 64 k-points) on 16 vCPUs (AMD EPYC), summing to 99 s.", "Together these used 70 vCPU-minutes."]}}